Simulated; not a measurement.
{"formula": "MnGaAl", "space_group": "P4_2/mmc", "property": "surface energy and work function", "of": {"face": "(1 0 0)", "termination": "half a plane of GaAl, with Mn2GaAl at 2.15 Å beneath it as cut"}, "method": {"name": "r²SCAN on a slab", "program": "dft", "known_error": "In our r²SCAN tests on four faces of Fe and Ni, work functions were 0.25 to 1.0 eV too low, and Fe's mean surface energy matched measurement; other magnets' are untested."}, "notes": ["The slab was started in the crystal's magnetic order, and no other was tried at the face.", "The surface stress is rough: in our test on one face of a metal, it went from 0.8 to 1.9 N/m with the mesh and the thickness.", "The moments are sizes, for each element's outermost atoms, however deep those lie. Each is within a sphere whose radius is about 0.4 of its atom's shortest bond, so a change in that bond at the face changes the value by that alone.", "The cut leaves half of one plane on each side, and a face that ends in a whole plane can have very different values.", "The cut breaks 17.6 Ga–Al (3.04 Å), 8.8 Mn–Al (2.52 Å) and 8.8 Mn–Ga (2.52 Å) bonds per nm², for the two new faces together.", "The slab is bare and stoichiometric. A learned potential (PET-OMat) chose its cut and starting positions, from which r²SCAN relaxed it. A reconstruction may have been missed, and no other thickness was tried.", "The remaining notes are on the crystal's structure and ground state.", "r²SCAN can give a metal moments that are too large, or that the real one lacks, and can choose the wrong order."], "structure": {"cell": {"a": 4.305, "c": 5.275}, "sites": [["Mn", "2e", 0, 0, 0.25], ["Ga", "2c", 0, 0.5, 0], ["Al", "2d", 0, 0.5, 0.5]], "relaxed_in": "r²SCAN", "starting_structure": "a calculated one from the Alexandria database", "slab": {"atoms": 36, "thickness_A": 12.9, "surface_cell": {"a": 5.27, "b": 8.61, "gamma": 90.0}}}, "values": {"surface_energy_J_per_m2": 1.46, "work_function_eV": 4.5, "tensile_surface_stress_averaged_over_directions_N_per_m": -0.5, "outer_atoms_move_out_from_slab_middle_A": {"Ga": 0.0, "Al": 0.01}, "moment_within_spheres_of_topmost_atoms_μB": {"Mn": {"least": 2.08, "greatest": 3.54}}, "their_moment_within_spheres_in_the_crystal_μB": {"Mn": 2.42}}, "ground_state": {"method": "r²SCAN", "program": "dft", "energy_above_hull_meV_per_atom": 61, "magnetic_order": "antiferromagnetic"}, "notes_on_the_results": {"notes": ["Another cut of this face gives 1.43 J/m², as the mean of its two sides."]}, "run_times": {"this_property": ["The learned potential PET-OMat, first guess at the structure, which DFT may not use (12 atoms): 10 s on 4 vCPUs (AMD EPYC).", "The learned potential PET-OMat, screening and relaxations of candidate slabs, 3 runs (at most 96 atoms): from 36 s (1 face) to 2.9 min (13 faces) on 16 vCPUs, summing to 5.0 min.", "r²SCAN relaxation in a fixed cell, 7 runs (spin-polarised, cell with vacuum): from 61 s (24 atoms, 36 k-points, 5 steps) to 44 min (96 atoms, 15 k-points, 14 steps) on 16 vCPUs (Intel Xeon), summing to 57 min.", "r²SCAN single point, 11 runs (spin-polarised): from 19 s (24 atoms, 81 k-points, cell with vacuum) to 17 min (96 atoms, 28 k-points, cell with vacuum) on 16 vCPUs, summing to 29 min.", "Together these used 24 vCPU-hours.", "These runs were for 7 cuts of its faces together."]}}